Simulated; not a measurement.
{"series": "surface segregation, as the face changes (dopant: Si; crystal: Ge; cover: H)", "what_changes": "the face", "about": "These values are gathered from the members' own records, and the series may have further members that aren't given here. A pair of members is compared in the methods that have both. The methods disagree on it if two put it in opposite orders, each by more than any stated margin, and it's otherwise too close to tell if one is within that margin. Signs are counted likewise. A percentage is null where the mean size is within the margin. Agreement between methods doesn't show that they're right.", "quantities": [{"quantity": "the segregation energy from a deep layer to the lowest site in the outermost layer of the atoms that it replaces, with any cover left in place, in eV", "methods_and_checks": ["Plane-wave PAW DFT on slabs in the DFT code, with no zero-point terms. The structures were relaxed with r²SCAN+rVV10, and any other method is a single point on those. This sort of step missed our check against measurements. Against 6 measured segregation enthalpies on Si(001) and Ge(001), r²SCAN+rVV10 was off by 0.29 eV on average (53% of their mean size), and too low in 4. On the same structures the error was 0.30 eV (53%) in HSE06-D3(BJ), 0.26 eV (47%) in rev-vdW-DF2, 0.28 eV (51%) in RPBE. Of 9 differences over 0.3 eV between those cases, r²SCAN+rVV10 had the right sign in 8, and was off by 0.39 eV (72%) on average. The references are all one laboratory's, from growth that may not have reached equilibrium, and no compound was checked. RPBE has no dispersion term, so can put a state that dispersion binds, as it does a large adsorbed molecule, far too high. The methods' agreement is therefore also counted without it. "], "members": [{"member": "(001)-2×1, in a cell of four dimers", "r²SCAN+rVV10": -0.13, "HSE06-D3(BJ)": -0.12, "rev-vdW-DF2": -0.13, "RPBE": -0.13}, {"member": "(110)", "r²SCAN+rVV10": -0.16, "HSE06-D3(BJ)": -0.15, "rev-vdW-DF2": -0.16, "RPBE": -0.15, "ωB97M-V": -0.15}, {"member": "(111)", "r²SCAN+rVV10": -0.15, "HSE06-D3(BJ)": -0.15, "rev-vdW-DF2": -0.16, "RPBE": -0.15}], "agreement": {"margin": 0.03, "all methods but RPBE": {"on_each_member's_sign": {"agree": 3, "disagree": 0}, "on_each_pair's_order": {"agree": 0, "disagree": 0, "too_close_to_tell": 3}}, "all methods": {"on_each_member's_sign": {"agree": 3, "disagree": 0}, "on_each_pair's_order": {"agree": 0, "disagree": 0, "too_close_to_tell": 3}}, "HSE06-D3(BJ) against r²SCAN+rVV10": {"on_each_member's_sign": {"agree": 3, "disagree": 0}, "on_each_pair's_order": {"agree": 0, "disagree": 0, "too_close_to_tell": 3}, "mean_difference": 0.00667, "mean_absolute_difference_as_percent_of_the_mean_size": 4.5, "mean_absolute_difference_in_changes_between_members_as_percent_of_their_mean_size": null}, "rev-vdW-DF2 against r²SCAN+rVV10": {"on_each_member's_sign": {"agree": 3, "disagree": 0}, "on_each_pair's_order": {"agree": 0, "disagree": 0, "too_close_to_tell": 3}, "mean_difference": -0.00333, "mean_absolute_difference_as_percent_of_the_mean_size": 2.3, "mean_absolute_difference_in_changes_between_members_as_percent_of_their_mean_size": null}, "RPBE against r²SCAN+rVV10": {"on_each_member's_sign": {"agree": 3, "disagree": 0}, "on_each_pair's_order": {"agree": 0, "disagree": 0, "too_close_to_tell": 3}, "mean_difference": 0.00333, "mean_absolute_difference_as_percent_of_the_mean_size": 2.3, "mean_absolute_difference_in_changes_between_members_as_percent_of_their_mean_size": null}}}, {"quantity": "the segregation energy from a deep layer to the lowest site in the second outermost layer of the atoms that it replaces, with any cover left in place, in eV", "methods_and_checks": ["Plane-wave PAW DFT on slabs in the DFT code, with no zero-point terms. The structures were relaxed with r²SCAN+rVV10, and any other method is a single point on those. This sort of step missed our check against measurements. Against 6 measured segregation enthalpies on Si(001) and Ge(001), r²SCAN+rVV10 was off by 0.29 eV on average (53% of their mean size), and too low in 4. On the same structures the error was 0.30 eV (53%) in HSE06-D3(BJ), 0.26 eV (47%) in rev-vdW-DF2, 0.28 eV (51%) in RPBE. Of 9 differences over 0.3 eV between those cases, r²SCAN+rVV10 had the right sign in 8, and was off by 0.39 eV (72%) on average. The references are all one laboratory's, from growth that may not have reached equilibrium, and no compound was checked. RPBE has no dispersion term, so can put a state that dispersion binds, as it does a large adsorbed molecule, far too high. The methods' agreement is therefore also counted without it. "], "members": [{"member": "(001)-2×1, in a cell of four dimers", "r²SCAN+rVV10": 0.0, "HSE06-D3(BJ)": 0.0, "rev-vdW-DF2": 0.0, "RPBE": -0.01}, {"member": "(110)", "r²SCAN+rVV10": -0.01, "HSE06-D3(BJ)": -0.02, "rev-vdW-DF2": -0.01, "RPBE": -0.01, "ωB97M-V": -0.01}, {"member": "(111)", "r²SCAN+rVV10": -0.02, "HSE06-D3(BJ)": -0.02, "rev-vdW-DF2": -0.02, "RPBE": -0.02}], "agreement": {"margin": 0.03, "all methods but RPBE": {"on_each_member's_sign": {"agree": 0, "disagree": 0, "too_close_to_tell": 3}, "on_each_pair's_order": {"agree": 0, "disagree": 0, "too_close_to_tell": 3}}, "all methods": {"on_each_member's_sign": {"agree": 0, "disagree": 0, "too_close_to_tell": 3}, "on_each_pair's_order": {"agree": 0, "disagree": 0, "too_close_to_tell": 3}}, "HSE06-D3(BJ) against r²SCAN+rVV10": {"on_each_member's_sign": {"agree": 0, "disagree": 0, "too_close_to_tell": 3}, "on_each_pair's_order": {"agree": 0, "disagree": 0, "too_close_to_tell": 3}, "mean_difference": -0.00333, "mean_absolute_difference_as_percent_of_the_mean_size": null, "mean_absolute_difference_in_changes_between_members_as_percent_of_their_mean_size": null}, "rev-vdW-DF2 against r²SCAN+rVV10": {"on_each_member's_sign": {"agree": 0, "disagree": 0, "too_close_to_tell": 3}, "on_each_pair's_order": {"agree": 0, "disagree": 0, "too_close_to_tell": 3}, "mean_difference": 0.0, "mean_absolute_difference_as_percent_of_the_mean_size": null, "mean_absolute_difference_in_changes_between_members_as_percent_of_their_mean_size": null}, "RPBE against r²SCAN+rVV10": {"on_each_member's_sign": {"agree": 0, "disagree": 0, "too_close_to_tell": 3}, "on_each_pair's_order": {"agree": 0, "disagree": 0, "too_close_to_tell": 3}, "mean_difference": -0.00333, "mean_absolute_difference_as_percent_of_the_mean_size": null, "mean_absolute_difference_in_changes_between_members_as_percent_of_their_mean_size": null}}}]}